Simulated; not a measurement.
{"formula": "Gd4Si3S12", "space_group": "P2_1/c", "property": "electric field gradients and quadrupole couplings", "method": {"name": "r²SCAN", "program": "dft", "known_error": "In our tests on 74 crystals, none a known magnet or with a U, 83 quadrupole couplings lay typically 10% from the measured ones, but small ones can be far off, and in four salts with nearly degenerate d orbitals Fe's Mössbauer splittings were mostly 1.6 to 3 times too large."}, "notes": ["The gradients are for atoms at rest. Vzz is the tensor's principal value of largest size. A coupling is the size of eQVzz/h, for the isotope's tabulated quadrupole moment Q (Stone, IAEA, INDC(NDS)-0833, 2021). A site's number counts its element's sites in the structure's order.", "Spin–orbit coupling is left out, which can move the gradients at and beside Gd. In our tests it moved some heavy elements' by next to nothing, and Bi's in Bi₂Se₃ by over half.", "The gradient at Gd1, Gd2, Gd3 and Gd4 is less sure than the known error says: in our tests on three metals, Gd's was 0.4 to 1.6 times the measured one.", "The gradients are those of the magnetic state, whose order, uneven filling of the orbitals or slight distortion can give a site a gradient or an asymmetry that the structure's symmetry forbids. Where it makes a site's atoms differ, the largest is given. An NQR line leaves out the hyperfine field of that order, which would split it.", "The remaining notes are on the crystal's structure and ground state.", "The gap in r²SCAN is typically 20 to 30% too narrow, by our tests.", "r²SCAN can choose the wrong magnetic order, or give one to a crystal that really has none."], "caution": "Some of these results are doubtful; see the notes after them.", "structure": {"cell": {"a": 9.966, "b": 11.102, "c": 17.31, "beta": 111.05}, "sites": [["Gd", "4e", 0.0151, 0.0181, 0.1254], ["Gd", "4e", 0.1019, 0.6246, 0.132], ["Gd", "4e", 0.3162, 0.6509, 0.9405], ["Gd", "4e", 0.4675, 0.24, 0.2894], ["Si", "4e", 0.024, 0.2149, 0.7337], ["Si", "4e", 0.2578, 0.6184, 0.5601], ["Si", "4e", 0.3976, 0.0507, 0.618], ["S", "4e", 0.0666, 0.5436, 0.8125], ["S", "4e", 0.0983, 0.7398, 0.4865], ["S", "4e", 0.1079, 0.2117, 0.8637], ["S", "4e", 0.1573, 0.6658, 0.3117], ["S", "4e", 0.1846, 0.2229, 0.191], ["S", "4e", 0.1843, 0.0558, 0.0275], ["S", "4e", 0.1927, 0.0243, 0.5247], ["S", "4e", 0.2642, 0.653, 0.6828], ["S", "4e", 0.381, 0.523, 0.2283], ["S", "4e", 0.4486, 0.064, 0.4061], ["S", "4e", 0.4577, 0.6551, 0.5526], ["S", "4e", 0.476, 0.2268, 0.6276]], "relaxed_in": "r²SCAN", "starting_structure": "a measured one from the Crystallography Open Database"}, "values": {"sites": {"Gd1": {"Vzz_1e21_V_per_m2": 10.3, "asymmetry": 0.74, "isotope": "155Gd", "quadrupole_coupling_size_MHz": 315, "highest_NQR_line_MHz": 172}, "Gd2": {"Vzz_1e21_V_per_m2": 10.4, "asymmetry": 0.96, "isotope": "155Gd", "quadrupole_coupling_size_MHz": 319, "highest_NQR_line_MHz": 183}, "Gd3": {"Vzz_1e21_V_per_m2": 7.21, "asymmetry": 0.77, "isotope": "155Gd", "quadrupole_coupling_size_MHz": 222, "highest_NQR_line_MHz": 121}, "Gd4": {"Vzz_1e21_V_per_m2": 14.6, "asymmetry": 0.28, "isotope": "155Gd", "quadrupole_coupling_size_MHz": 449, "highest_NQR_line_MHz": 228}, "Si1": {"Vzz_1e21_V_per_m2": 1.24, "asymmetry": 0.42}, "Si2": {"Vzz_1e21_V_per_m2": 1.84, "asymmetry": 0.86}, "Si3": {"Vzz_1e21_V_per_m2": -1.63, "asymmetry": 0.59}, "S1": {"Vzz_1e21_V_per_m2": 8.88, "asymmetry": 0.1, "Vzz_axis": "towards a neighbouring Si", "isotope": "33S", "quadrupole_coupling_size_MHz": 14.9, "highest_NQR_line_MHz": 7.46}, "S2": {"Vzz_1e21_V_per_m2": 6.98, "asymmetry": 0.29, "Vzz_axis": "towards a neighbouring Si", "isotope": "33S", "quadrupole_coupling_size_MHz": 11.7, "highest_NQR_line_MHz": 5.94}, "S3": {"Vzz_1e21_V_per_m2": 8.79, "asymmetry": 0.3, "Vzz_axis": "towards a neighbouring Si", "isotope": "33S", "quadrupole_coupling_size_MHz": 14.8, "highest_NQR_line_MHz": 7.49}, "S4": {"Vzz_1e21_V_per_m2": 8.64, "asymmetry": 0.21, "Vzz_axis": "towards a neighbouring Si", "isotope": "33S", "quadrupole_coupling_size_MHz": 14.5, "highest_NQR_line_MHz": 7.3}, "S5": {"Vzz_1e21_V_per_m2": 9.97, "asymmetry": 0.55, "Vzz_axis": "towards a neighbouring Si", "isotope": "33S", "quadrupole_coupling_size_MHz": 16.7, "highest_NQR_line_MHz": 8.78}, "S6": {"Vzz_1e21_V_per_m2": 7.76, "asymmetry": 0.41, "Vzz_axis": "towards a neighbouring Si", "isotope": "33S", "quadrupole_coupling_size_MHz": 13.0, "highest_NQR_line_MHz": 6.69}, "S7": {"Vzz_1e21_V_per_m2": 9.07, "asymmetry": 0.16, "Vzz_axis": "towards a neighbouring Si", "isotope": "33S", "quadrupole_coupling_size_MHz": 15.2, "highest_NQR_line_MHz": 7.64}, "S8": {"Vzz_1e21_V_per_m2": 5.97, "asymmetry": 0.57, "Vzz_axis": "towards a neighbouring Si", "isotope": "33S", "quadrupole_coupling_size_MHz": 10.0, "highest_NQR_line_MHz": 5.28}, "S9": {"Vzz_1e21_V_per_m2": 7.15, "asymmetry": 0.64, "Vzz_axis": "towards a neighbouring Si", "isotope": "33S", "quadrupole_coupling_size_MHz": 12.0, "highest_NQR_line_MHz": 6.39}, "S10": {"Vzz_1e21_V_per_m2": 7.82, "asymmetry": 0.25, "Vzz_axis": "towards a neighbouring Si", "isotope": "33S", "quadrupole_coupling_size_MHz": 13.1, "highest_NQR_line_MHz": 6.63}, "S11": {"Vzz_1e21_V_per_m2": 7.89, "asymmetry": 0.39, "Vzz_axis": "towards a neighbouring Si", "isotope": "33S", "quadrupole_coupling_size_MHz": 13.2, "highest_NQR_line_MHz": 6.79}, "S12": {"Vzz_1e21_V_per_m2": 9.76, "asymmetry": 0.73, "Vzz_axis": "towards a neighbouring Si", "isotope": "33S", "quadrupole_coupling_size_MHz": 16.4, "highest_NQR_line_MHz": 8.89}}}, "ground_state": {"method": "r²SCAN", "program": "dft", "energy_above_hull_meV_per_atom": 0, "magnetic_order": "ferrimagnetic", "kind_of_order_is_decided_in_this_method": false}, "notes_on_the_results": {"notes": ["By Löwdin's projections, S12's p orbital along the axis of Vzz holds 1.36 electrons, and the two across it 1.66 each on average; S5's p orbital along the axis of Vzz holds 1.36 electrons, and the two across it 1.67 each on average; S7's p orbital along the axis of Vzz holds 1.40 electrons, and the two across it 1.67 each on average. These counts move charge from anions to cations, so they compare only between sites with like neighbours, and to about 0.03 electron. In our tests such counts followed large changes of a gradient, but not always those of about 10%.", "Where the asymmetry is near 1, Vzz's sign and axis say little.", "The remaining notes are on the crystal's structure and ground state.", "The magnetic order is undecided, since the lowest states are too close to rank with confidence."]}, "run_times": {"this_property": ["r²SCAN single point with electric field gradients (76 atoms, 24 k-points, spin-polarised): 5.4 min on 16 vCPUs (AMD EPYC).", "r²SCAN single point (76 atoms, 24 k-points, spin-polarised): 19 min on 16 vCPUs (Intel Xeon).", "Together these used 6.5 vCPU-hours."]}}